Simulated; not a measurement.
{"formula": "WSi2", "space_group": "I4/mmm", "property": "the formation energy and the cohesive energy", "method": {"name": "the RPA on formation and cohesion, starting from the crystal as relaxed in r²SCAN", "program": "VASP 6.6.1", "as_run": ["VASP calculated the energy by the RPA, with exact exchange, on r²SCAN's orbitals, for the structure that r²SCAN relaxed, and moved no atom."], "by_quantity": ["formation energy, cohesive energy: RPA"], "in_general": "Exact exchange plus correlation in the random-phase approximation (RPA), on r²SCAN's orbitals, for the relaxed crystal, its elements and most free atoms, without vibrations. It takes metals and magnets. In our tests it missed 41 measured formation enthalpies by 0.05 eV per atom on average, and r²SCAN by 0.07. Twelve light insulators' cohesive energies were 0.1 to 0.4 eV per atom below the measurements in Goldzak et al. (2022). VASP gives the exchange and correlation energies. In a second check, our DFT code repeats them for the crystal and most elements, but no free atom. Our own scripts combine and extrapolate runs with several cutoffs, k-meshes, boxes and frozen cores.", "caveats": ["The error is judged from the changes with the k-mesh and from tests against a second program. The cohesive energy's error also has an allowance for the free atoms, which is largest, and partly a guess, for an open d shell. Both errors leave out the RPA's own error.", "The RPA's orbitals, r²SCAN's and not PBEsol's, were chosen here partly because they matched measured energies and volumes slightly better, in tests that may have included this crystal."]}, "notes": ["VASP calculated the energy by the RPA, with exact exchange, on r²SCAN's orbitals, for the structure that r²SCAN relaxed, and moved no atom.", "The error is judged from the changes with the k-mesh and from tests against a second program. The cohesive energy's error also has an allowance for the free atoms, which is largest, and partly a guess, for an open d shell. Both errors leave out the RPA's own error. The calculations went as far as 216 k-points for WSi₂."], "structure": {"cell": {"a": 3.212, "c": 7.803}, "sites": [["W", "2a", 0, 0, 0], ["Si", "4e", 0, 0, 0.3349]], "relaxed_in": "r²SCAN", "starting_structure": "a measured one from the Crystallography Open Database"}, "values": {"formation_energy_by_the_RPA_in_eV_per_atom": -0.29, "cohesive_energy_by_the_RPA_in_eV_per_atom": 6.07}, "notes_on_the_results": {"notes": ["Formation energy by the RPA: −0.29 ± 0.03 eV per atom, from bcc W (space group Im-3m) and Si (space group Fd-3m), whose energies were found beforehand. Solid W and Si are as r²SCAN+rVV10 relaxed them.", "r²SCAN itself gives a formation energy of −0.312 eV per atom.", "Cohesive energy by the RPA: 6.07 ± 0.06 eV per atom, from free atoms, without zero-point motion. For comparison, it gives 8.43 for bcc W and 4.46 for Si, in eV per atom.", "r²SCAN itself gives a cohesive energy of 6.08 eV per atom. On the same structure as the RPA, exact exchange alone gives 2.4 eV per atom. All of these leave out spin–orbit coupling, which lowers a free atom of W, whose shell is open. That alone would make a measured cohesive energy lower, by up to about 0.13 eV per atom."], "on_the_method": {"uncertainty_of_the_calculation": {"formation energy": "0.03 eV per atom", "cohesive energy": "0.06 eV per atom"}}}, "run_times": {"this_calculation": ["Choice of k-meshes: 1 s on 4 vCPUs (AMD EPYC).", "VASP, r²SCAN ground state (3 atoms, 18×18×18 k-mesh): 59 s on 16 vCPUs (Intel Xeon).", "VASP, RPA@r²SCAN total energy with its ground state (3 atoms, 3×3×3 k-mesh, 400 eV cutoff, all bands, 267 eV response cutoff): 68 s on 16 vCPUs (Intel Xeon).", "VASP, EXX@r²SCAN energy with its ground state, 2 runs (3 atoms, 4×4×4 k-mesh): 17 to 32 s each on 16 vCPUs.", "VASP, RPA@r²SCAN total energy at reduced cutoffs with its ground state, 3 runs (3 atoms, 320 eV cutoff, bands to 220 eV, 150 eV response cutoff): from 25 s (3×3×3 k-mesh) to 6.3 min (6×6×6 k-mesh) on 16 vCPUs, summing to 7.5 min.", "Together these used 2.8 vCPU-hours."]}}